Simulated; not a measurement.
{"formula": "BaSrPtAg", "space_group": "Amm2", "property": "orbital make-up of the electronic states", "method": {"name": "r²SCAN, with Löwdin's projections of the states", "program": "our DFT code", "known_error": "In our tests on 61 crystals, our DFT code and VASP agreed within 0.05 eV on a centre and 1 point on a share nine times in ten, but another choice of orbitals often changes a share by 10 to 60% of itself, and typically moves a centre by 0.1 eV, or by 0.3 for an early metal's d and 0.7 for a metal's p."}, "notes": ["Our DFT code projects the states on free atoms' orbitals, made orthogonal by Löwdin's method, and our own script averages over energy, so counts and shares are approximate.", "A shell's centre is the mean energy of the middle 80% of its filled states, over all its element's atoms, and its marks are the means around their 10% and 90% points. Its count includes its share of the bonds, so a formally empty shell has one too.", "Energies are from the Fermi level, and states are counted down to −12 eV, or −17 for Ba 5p. A shell may have gaps between its marks, so its centre is a mean and needn't be a level. Weight in a distant band can pull a mark far out, and the centre too.", "Densities of states are of both spins, and are converged to about 5%, except beside narrow peaks and in dips. Those at the Fermi level are averaged over about 0.1 eV, so beside a steep edge they take in its tail.", "The rest of the states lies in shells that aren't named, such as most elements' outer s, or in no orbital, as between the atoms. Most metals' empty p shells aren't projected on, so their neighbours' counts and shares take in part of that weight.", "The empty d shells of Ba and Sr are projected on for the shares, and not for the counts.", "The d shells of Ba and Sr are wide enough to take in part of the neighbours' states, so their weight at the Fermi level can be too high.", "These states are calculated without spin–orbit coupling, which would split Ba 5p and Pt 5d."], "structure": {"cell": {"a": 4.707, "b": 4.418, "c": 11.714}, "sites": [["Ba", "2a", 0, 0, 0], ["Sr", "2b", 0.5, 0, 0.2794], ["Pt", "2a", 0, 0, 0.719], ["Ag", "2b", 0.5, 0, 0.5795]], "relaxed_in": "r²SCAN", "starting_structure": "a calculated one from the Alexandria database"}, "values": {"filled_shells": {"Ba 5p": {"electrons_per_atom": 6.0, "centre_eV": -14.08, "lower_mark_eV": -14.2, "upper_mark_eV": -14.0}, "Pt 5d": {"electrons_per_atom": 9.5, "centre_eV": -2.54, "lower_mark_eV": -3.4, "upper_mark_eV": -2.0}, "Ag 4d": {"electrons_per_atom": 9.9, "centre_eV": -5.21, "lower_mark_eV": -5.4, "upper_mark_eV": -4.6}}, "states_at_the_fermi_level_per_eV_per_atom": 0.44, "mean_states_per_eV_per_atom_in_ranges_from_the_fermi_level": {"−1.5 to 0 eV": 0.34, "−0.3 to 0 eV": 0.41, "0 to 0.3 eV": 0.56, "0 to 1.5 eV": 0.84}, "shares_at_the_fermi_level_percent": {"Ba 5d": 32, "Sr 4d": 21, "Pt 5d": 7, "Ag 4d": 1, "the rest": 39}, "states_at_the_fermi_level_per_eV_per_atom_of_its_element": {"Ba 5d": 0.56, "Sr 4d": 0.37, "Pt 5d": 0.13, "Ag 4d": 0.02}}, "ground_state": {"method": "r²SCAN", "program": "our DFT code", "energy_above_hull_meV_per_atom": 42, "magnetic_order": "none"}, "notes_on_the_results": {"notes": ["Within 1.5 eV of the Fermi level the density of states, per eV and atom and averaged over about 0.1 eV, is highest (1.38) at +1.40 eV. Within 1.5 eV of the Fermi level it is lowest (0.026) at −1.05 eV."]}, "run_times": {"this_property": ["Our DFT code, r²SCAN single point with density of states, 2 runs (4 atoms, 648 k-points, 3,584-point k-mesh for the density of states): 27 to 29 s each on 16 vCPUs (AMD EPYC).", "Of these, the runs added for the analysis of the shells (methods run: r²SCAN) used 7.7 vCPU-minutes.", "Of these, the runs added for the analysis of the Fermi level (methods run: r²SCAN) used 7.2 vCPU-minutes.", "A calculation may also rest on runs that weren't added for it."]}}